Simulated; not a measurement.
{"formula": "Ni2B", "space_group": "I4/mcm", "property": "dilute substitutional solute", "of": {"solute": "Si"}, "method": {"name": "r²SCAN supercell, relaxed in a fixed cell and corrected for its strain", "program": "dft", "known_error": "In pure non-magnetic metals, plain r²SCAN missed 22 measured heats of solution by 0.13 eV on average and up to 0.5, 32 changes of volume by 0.6 Å³ and up to 3.8, with transition metals' the worst, and 18 bindings with a vacancy by 0.07 eV and up to 0.2, and all three heats at saturation were 0.3 to 0.7 eV too high; no compound was checked."}, "notes": ["One atom of Si took the place of one of B or Ni in a supercell of 96 atoms that repeats every 9.9 Å, and the atoms were relaxed in the fixed cell. Each of two unlike sites was calculated."], "caution": "Some of these results are doubtful; see the notes after them.", "structure": {"cell": {"a": 4.927, "c": 4.215}, "sites": [["Ni", "8h", 0.169, 0.669, 0], ["B", "4a", 0, 0, 0.25]], "relaxed_in": "r²SCAN", "starting_structure": "a measured one from the Crystallography Open Database"}, "values": {"replaces": "B", "heat_of_solution_from_its_element_eV": -0.52, "chemical_potential_of_the_replaced_atom_for_that_heat_from_its_element_eV": -0.66, "replaces_at_saturation": "Ni", "heat_of_solution_at_saturation_eV": 0.67, "change_of_volume_Å3_per_solute_atom": 7.5}, "ground_state": {"method": "r²SCAN", "program": "dft", "energy_above_hull_meV_per_atom": 0, "magnetic_order": "none"}, "notes_on_the_results": {"notes": ["Its heat of solution on B is −0.52 eV, counted from Si (space group Fd-3m), so dissolving it gives off heat. That is for the growth of the host that favours the solute most, with a chemical potential, counted from the element at 0 K, of −0.66 eV for B, in equilibrium with solid Ni₃B from the Materials Project. The heat would be −0.40 eV on Ni, in the growth that favours each. So those differences needn't be site preferences. The Si prefers the site of B to that of Ni by 0.33 eV where the host is grown poorest in B, and the site of Ni to that of B by 0.29 eV where it is poorest in Ni. At saturation the heat on Ni is 0.67 eV, with chemical potentials, counted from the elements at 0 K, of −1.06 eV for Si and −0.31 eV for Ni, in equilibrium with solid Ni₄B₃ from the Materials Project and solid Ni₈Si₂B₃ (structure by analogy). That heat depends on how stable solid Ni₈Si₂B₃ really is, for which only a predicted structure was used. The higher the heat at saturation, the less dissolves.", "With the Si on B, relaxing moves the nearest atoms: 2 B by 0.09 Å outwards; 8 Ni by 0.10 Å outwards. The Si stays on the site, and as nearest neighbours has 2 B at 2.20 Å and 8 Ni at 2.21 Å. By the cell's stress and the host's bulk modulus, each atom of Si would swell the crystal by 7.5 Å³, or 88% of a mean atom's volume. For the fixed cell's strain, 0.04 eV has been taken off its energy there. For a large misfit, larger cells changed the heats by up to 0.2 eV in our three tests, and may change them by more. This state has no moments, and no run started with one on the solute.", "On Ni the Si would change the volume by +1.6 Å³, and has 7 Ni at 2.22 to 2.59 Å and 4 B at 2.28 Å.", "No site between the atoms was calculated. Each cell was relaxed again after the Si had been pushed 0.3 Å off its place, so that no symmetry could hold it. That gained no more than 0.02 eV. A lower form may still have been missed. Zero-point motion and the entropy of vibrations are left out.", "The remaining notes are on the crystal's structure and ground state.", "Learned potentials relaxed some other structures of this formula and put them higher, and DFT didn't calculate them, so one may still be lower."]}, "run_times": {"this_property": ["Choice of a supercell: 6 s on 16 vCPUs (Intel Xeon).", "r²SCAN single point, 7 runs: from 26 s (6 atoms, 3,200 k-points) to 5.9 min (96 atoms, 200 k-points) on 16 vCPUs (AMD EPYC), summing to 16 min.", "r²SCAN relaxation in a fixed cell, 6 runs (96 atoms, 3×3×3 k-mesh): from 80 s to 4.0 min (both of those: 5 steps) on 16 vCPUs (AMD EPYC), summing to 13 min.", "Together these used 7.9 vCPU-hours.", "Its runs, timed or not, include those on the perfect crystal, but not any shared ones behind its elements' energies and its competing phases."]}}